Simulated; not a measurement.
{"film": "amorphous In–Ga–Zn oxide (In:Ga:Zn = 3:1:2)", "defect": "an oxygen vacancy", "method": "Plane-wave PAW DFT in VASP 6.6.1, with the potentials In_d, Ga_d_GW, Zn, O and H, at 450 eV, in a periodic amorphous cell of about 72 metal atoms, made self-consistent at the one k-point (¼, ¼, ¼). Each run begins with a rough one in PBEsol, which in a charged cell gives a BRMIX warning, as it starts from neutral atoms. Every run is a single point at a structure that r²SCAN relaxed in our DFT code, in a cell that a learned potential had quenched. A defect's structure is a minimum from a search about one site. It needn't be the lowest there, nor its charge the stable one. The cell has one defect for about 100 O, and a uniform background cancels any charge. Its O are matched to the perfect film's by the least movement, which also names any vacant site, and a distance from the defect is from the nearest of that site and its H. r²SCAN and LAK are meta-GGAs, and HSE06 is a screened hybrid. A hyperfine coupling, as ESR or ENDOR sees it, is between the cell's one unpaired electron and a nucleus, with the atoms at rest, scalar relativity and no spin–orbit coupling. It has an isotropic (Fermi contact) part and a dipolar one, and its principal values include both. The core's polarisation is included for O, and left out for the metals. The nuclear g-factors are 5.586 for ¹H, −0.758 for ¹⁷O, 1.231 for ¹¹⁵In, 1.344 for ⁶⁹Ga and 0.350 for ⁶⁷Zn, from PySCF's table. An atom's spin is that within its own sphere, so the atoms' spins add up to less than one, and H's small sphere holds only about 37% of a neutral H atom's. The spread is the share of the atoms over which the spin lies, by the participation ratio of their spins' sizes. The pattern's standard deviation is that in field of all the ESR lines together, resolved splittings included, from the couplings of all the cell's In, Ga and H, taken as those isotopes, over all directions, at a g of 2 and in a much greater field. It isn't one line's width, and where one nucleus gives most of it, ESR may see separate lines. In, Ga and Zn count as bonded to O within 2.65, 2.35 and 2.5 Å, and to H within 2.45, 2.2 and 2.25, and H to O within 1.3.", "film's_making": "The film is modelled by 7 cubic, periodic and stoichiometric cells of 168 atoms, with no surface and no hydrogen of their own. A learned potential cooled each from a melt, at 10 K/ps from 1,900 to 700 K, at no pressure. 1 more of this film's cells was dropped for beginning to crystallise. r²SCAN relaxed the cells to zero pressure, though a cube keeps a shear stress of about 1 GPa, and aged them: it put a vacancy (neutral, and +2) or a proton at each O, or a hydride beside each metal atom, relaxed, undid that and relaxed again, and kept any form that was over 0.04 eV lower with no O–O or metal–metal bond. A wider search can still find lower ones. A sputtered or ALD film isn't made so, and its structure may differ.", "known_errors": "Such a form is almost never the stable one, and many sites have none. Of about 2,100, 99% lay over the mean of the two neighbouring charges in HSE06, and a neutral H atom by 1.7 to 3.2 eV. In eight small radicals in r²SCAN, each element's largest principal values were on average within 3% of those of PySCF with all electrons. In another, whose spin lies in a p orbital of O, r²SCAN's isotropic part there was 50% too large, and HSE06's 4%. At a Zn with spin in its d shell, the core's term that is left out can exceed the isotropic coupling. In six defects' cells in r²SCAN, four k-points moved the largest isotropic coupling by at most 3%, though in three the gap closed, so a larger cell, which wasn't tried, might not hold the electron so. LAK's and HSE06's values are at r²SCAN's structure, and would differ at their own. No second code has repeated a film.", "lab_check": "Against the largest principal values at ten nuclei, of interstitial Zn in ZnSe, H in CaF₂, muonium in MgO and the radicals ZnH, GaO and InO, HSE06's median miss was 5%, with eight within 30%, which passes our bars of 15% and three quarters. r²SCAN's was 5%, and LAK's 6%. But the only Ga and In among them, in GaO and InO, were 46 and 68% too small in HSE06, 30 and 44% in r²SCAN, and 10 and 12% in LAK. We found no measured coupling of a vacancy, or in a film.", "series": "Hyperfine couplings: oxygen vacancies in amorphous In–Ga–Zn oxide (In:Ga:Zn = 3:1:2)", "cell": {"name": "cell 7, site 147", "atoms_with_no_defect": "In36 Ga12 Zn24 O96", "side_Å": 12.89, "film's_density_g/cm³": 6.19}, "charge": "+1", "metals_about_the_vacant_site_in_the_perfect_film": "In3Ga", "atoms_within_4_Å_of_the_defect_or_described_below,_by_their_numbers_in_this_cell,_xyz_in_Å": "the vacant site: 0.00 0.00 0.00; In 23: 0.86 1.65 -0.61; In 26: 1.57 -0.38 1.45; In 6: -1.62 -0.25 1.62; O 111: 1.52 -0.07 -1.98; O 136: -0.67 1.72 1.80; O 163: -2.12 -1.56 0.07; O 115: -0.01 -1.58 2.11; Ga 39: -1.28 -2.13 -1.45; Zn 65: 2.00 -2.01 -1.51; O 117: 0.33 -2.93 -1.32; O 153: 2.78 -1.63 0.28; O 150: -0.53 2.93 -1.46; O 83: -1.30 -1.09 -2.98; O 143: -3.08 1.00 -1.31; O 148: 2.18 1.39 2.41; Zn 67: 0.26 0.04 -3.53; O 89: -3.22 1.12 1.53; O 114: 1.72 3.33 0.39; Zn 71: 0.59 2.25 3.24; In 5: 0.99 4.64 -1.17; In 13: 3.64 -2.94 1.84", "electrons": "one more than O²⁻, OH⁻, H⁻ and H₂ need", "energy_over_the_mean_of_the_two_neighbouring_charges'_forms_in_HSE06_in_dft,_which_is_positive_if_this_form_is_never_the_stable_one_eV": 0.7, "spin's_spread": {"r²SCAN": 0.06, "LAK": 0.056, "HSE06": 0.051}, "atom_with_the_most_spin_in_its_sphere": {"r²SCAN": "In 23", "LAK": "In 23", "HSE06": "In 23"}, "nuclei,_which_are_any_H_and_the_atoms_with_the_most_spin_or_contact_density": [{"nucleus": "¹¹⁵In of atom 23", "neighbours": "O at 2.07, 2.14, 2.28 and 2.29 Å; nearest metal In at 2.98 Å", "from_the_defect_Å": 1.96, "in_the_perfect_film": "O at 2.07, 2.08, 2.13, 2.18 and 2.28 Å; nearest metal In at 3.04 Å", "moved_from_there_Å": 0.24, "spin_in_s,_p_and_d": {"r²SCAN": "0.082 0.062 0.005", "LAK": "0.089 0.072 0.002", "HSE06": "0.097 0.063 0.006"}, "isotropic_coupling_MHz": {"r²SCAN": 2495, "LAK": 2553, "HSE06": 2720}, "principal_values_MHz": {"r²SCAN": [2430, 2431, 2623], "LAK": [2479, 2484, 2697], "HSE06": [2647, 2651, 2862]}}, {"nucleus": "¹⁷O of atom 111", "neighbours_(and_how_many_O_each_metal_has)": "Zn at 2.00 Å (4 O), Zn at 2.05 Å (4 O), In at 2.14 Å (5 O), In at 2.29 Å (4 O)", "from_the_defect_Å": 2.5, "in_the_perfect_film": "Zn at 2.01 Å (4 O), Zn at 2.06 Å (4 O), In at 2.09 Å (5 O), In at 2.28 Å (5 O)", "moved_from_there_Å": 0.19, "spin_in_s,_p_and_d": {"r²SCAN": "0.009 0.089 0.000", "LAK": "0.009 0.093 0.000", "HSE06": "0.010 0.088 0.000"}, "isotropic_coupling_MHz": {"r²SCAN": -81, "LAK": -86, "HSE06": -84}, "principal_values_MHz": {"r²SCAN": [-64, -64, -115], "LAK": [-69, -69, -118], "HSE06": [-67, -67, -119]}}, {"nucleus": "¹¹⁵In of atom 26", "neighbours": "O at 2.09, 2.09, 2.10 and 2.19 Å; nearest metal In at 2.98 Å", "from_the_defect_Å": 2.17, "in_the_perfect_film": "O at 2.08, 2.08, 2.09, 2.19 and 2.22 Å; nearest metal In at 3.11 Å", "moved_from_there_Å": 0.18, "spin_in_s,_p_and_d": {"r²SCAN": "0.032 0.040 0.015", "LAK": "0.034 0.046 0.013", "HSE06": "0.039 0.042 0.015"}, "isotropic_coupling_MHz": {"r²SCAN": 962, "LAK": 977, "HSE06": 1045}, "principal_values_MHz": {"r²SCAN": [905, 910, 1071], "LAK": [913, 917, 1100], "HSE06": [983, 986, 1167]}}, {"nucleus": "¹⁷O of atom 148", "neighbours_(and_how_many_O_each_metal_has)": "Zn at 1.99 Å (4 O), In at 2.10 Å (4 O), In at 2.13 Å (6 O), In at 2.54 Å (7 O)", "from_the_defect_Å": 3.53, "in_the_perfect_film": "Zn at 2.01 Å (4 O), In at 2.09 Å (5 O), In at 2.14 Å (6 O)", "moved_from_there_Å": 0.16, "spin_in_s,_p_and_d": {"r²SCAN": "0.005 0.076 0.000", "LAK": "0.005 0.076 0.000", "HSE06": "0.005 0.076 0.000"}, "isotropic_coupling_MHz": {"r²SCAN": -41.8, "LAK": -44.8, "HSE06": -42.2}, "principal_values_MHz": {"r²SCAN": [-27.2, -27.3, -70.9], "LAK": [-31.1, -31.3, -72.2], "HSE06": [-27.3, -27.5, -71.9]}}, {"nucleus": "¹¹⁵In of atom 5", "neighbours": "O at 2.14, 2.16, 2.18, 2.30, 2.39 and 2.54 Å; nearest metal In at 3.04 Å", "from_the_defect_Å": 4.88, "in_the_perfect_film": "O at 2.12, 2.17, 2.19, 2.26 and 2.34 Å; nearest metal In at 3.04 Å", "moved_from_there_Å": 0.09, "spin_in_s,_p_and_d": {"r²SCAN": "0.002 0.000 0.000", "LAK": "0.002 0.000 0.000", "HSE06": "0.002 0.000 0.000"}, "isotropic_coupling_MHz": {"r²SCAN": 60.4, "LAK": 42.5, "HSE06": 52.3}, "principal_values_MHz": {"r²SCAN": [60.0, 60.4, 60.8], "LAK": [42.1, 42.7, 42.7], "HSE06": [51.8, 52.2, 52.8]}}, {"nucleus": "¹¹⁵In of atom 13", "neighbours": "O at 2.05, 2.10, 2.10, 2.20 and 2.20 Å; nearest metal Zn at 2.98 Å", "from_the_defect_Å": 5.02, "in_the_perfect_film": "O at 2.04, 2.09, 2.11, 2.17 and 2.23 Å; nearest metal Zn at 2.98 Å", "moved_from_there_Å": 0.1, "spin_in_s,_p_and_d": {"r²SCAN": "0.001 0.001 0.000", "LAK": "0.001 0.001 0.000", "HSE06": "0.001 0.001 0.000"}, "isotropic_coupling_MHz": {"r²SCAN": 33.6, "LAK": 25.2, "HSE06": 29.7}, "principal_values_MHz": {"r²SCAN": [32.2, 32.4, 36.3], "LAK": [23.7, 24.1, 27.8], "HSE06": [28.1, 28.4, 32.5]}}], "ESR_pattern's_standard_deviation_mT": {"whole": {"r²SCAN": 274.8, "LAK": 280.9, "HSE06": 299.4}, "without_the_nucleus_that_adds_most": {"r²SCAN": 99.4, "LAK": 100.9, "HSE06": 107.9}}, "run_times": ["r²SCAN single point with spin, and hyperfine couplings, in VASP (167 atoms): 2,017 s on 16 vCPUs (Intel Xeon).", "LAK single point with spin, and hyperfine couplings, in VASP (167 atoms): 1,640 s on 16 vCPUs (Intel Xeon).", "HSE06 single point with spin, and hyperfine couplings, in VASP (167 atoms): 3,798 s on 32 vCPUs (Intel Xeon)."]}